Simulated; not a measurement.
{"formula": "Cd2Zn2Te3Se", "space_group": "C2", "property": "Seebeck coefficient against doping and temperature", "of": {"carriers": "electrons"}, "method": {"name": "Boltzmann equation at a constant relaxation time, on HSE06's bands with spin–orbit coupling, as our own script fitted them to its levels and r²SCAN's", "program": "The DFT code and BoltzTraP2 26.3.1"}, "notes": ["BoltzTraP2 interpolated the bands from 168 k-points that symmetry leaves distinct, and misses further points near the edges by about 1 meV.", "Each mass is that of one parabolic band with as many electrons and the same conductivity or Seebeck coefficient.", "The values without an axis are for grains of all orientations side by side. In so low a symmetry the axes are the conductivity's principal ones, which are found anew at each doping and temperature.", "While one sign of carrier conducts, the coefficient depends on how the relaxation time changes with energy, and not on its length. The second set of values has scattering in proportion to the density of states, which in doped crystals missed measurements by more, nearly always falling short, and sometimes had the wrong sign.", "The highest power factor is sought among the dopings of 10¹⁷ to 10²¹ per cm³ that give the coefficient the carriers' own sign, and leave the Fermi level within 0.5 eV of the gap.", "Doping only moves the Fermi level in the static crystal's bands, which is crude at 10²¹ per cm³. Phonon drag and polarons are left out, and whether the crystal can be so doped or so heated isn't calculated.", "The remaining notes are on the crystal's structure and ground state.", "The gap in r²SCAN+rVV10 is typically 20 to 30% too narrow, by our tests.", "With spin–orbit coupling a gap in r²SCAN+rVV10 is usually too narrow, so it needn't be nearer the real one than the gap without."], "caution": "Some of these results are doubtful; see the notes after them.", "structure": {"cell": {"a": 13.68, "b": 6.223, "c": 6.215, "beta": 116.54}, "sites": [["Cd", "4c", 0.1208, 0, 0.8609], ["Zn", "4c", 0.12, 0.4766, 0.3829], ["Te", "2a", 0, 0.711, 0], ["Te", "4c", 0.2501, 0.2364, 0.2751], ["Se", "2b", 0, 0.2624, 0.5]], "relaxed_in": "r²SCAN+rVV10", "starting_structure": "a calculated one from the Open Quantum Materials Database"}, "values": {"net_doping_per_cm3": [1e+18, 1e+19, 1e+20, 1e+21], "seebeck_coefficient_microvolt_per_K": {"300 K": [-219, -74, null, null], "600 K": [-308, -135, -43, null], "900 K": [-365, -182, -67, null]}, "seebeck_coefficient_with_scattering_by_density_of_states_microvolt_per_K": {"300 K": [-170, -41, null, null], "600 K": [-252, -85, -5, null], "900 K": [-303, -122, -9, null]}, "seebeck_coefficient_by_axis_microvolt_per_K": {"best conducting": {"300 K": [-219, -74, null, null], "600 K": [-308, -134, -43, null], "900 K": [-364, -181, -68, null]}, "second": {"300 K": [-219, -74, null, null], "600 K": [-308, -135, -42, null], "900 K": [-365, -182, -68, null]}, "third": {"300 K": [-219, -74, null, null], "600 K": [-308, -135, -42, null], "900 K": [-365, -182, -66, null]}}, "conductivity_over_relaxation_time_1e18_per_ohm_m_s": {"300 K": [0.23, 2.1, null, null], "600 K": [0.22, 2.0, 14, null], "900 K": [0.2, 1.9, 13, null]}, "conductivity_over_relaxation_time_by_axis_1e18_per_ohm_m_s": {"best conducting": {"300 K": [0.24, 2.1, null, null], "600 K": [0.22, 2.0, 14, null], "900 K": [0.2, 1.9, 13, null]}, "second": {"300 K": [0.23, 2.1, null, null], "600 K": [0.22, 2.0, 14, null], "900 K": [0.2, 1.9, 13, null]}, "third": {"300 K": [0.23, 2.1, null, null], "600 K": [0.21, 2.0, 13, null], "900 K": [0.19, 1.8, 13, null]}}, "undoped_seebeck_coefficient_microvolt_per_K": {"900 K": -565}, "undoped_seebeck_coefficient_with_scattering_by_density_of_states_microvolt_per_K": {"900 K": -863}, "undoped_seebeck_coefficient_by_axis_microvolt_per_K": {"best conducting": {"900 K": -515}, "second": {"900 K": -569}, "third": {"900 K": -616}}, "undoped_conductivity_over_relaxation_time_1e18_per_ohm_m_s": {"900 K": 0.00026}, "undoped_conductivity_over_relaxation_time_by_axis_1e18_per_ohm_m_s": {"best conducting": {"900 K": 0.00027}, "second": {"900 K": 0.00026}, "third": {"900 K": 0.00025}}, "undoped_carriers_of_each_sign_per_cm3": {"900 K": 1100000000000000.0}, "fermi_level_above_the_conduction_band_bottom_eV": {"300 K": [0.01, 0.14, null, null], "600 K": [-0.05, 0.11, 0.5, null], "900 K": [-0.13, 0.08, 0.48, null]}, "conductivity_mass_in_electron_masses": {"300 K": [0.12, 0.13, null, null], "600 K": [0.13, 0.14, 0.21, null], "900 K": [0.14, 0.15, 0.21, null]}, "seebeck_mass_in_electron_masses": {"300 K": [0.11, 0.12, null, null], "600 K": [0.12, 0.12, 0.15, null], "900 K": [0.12, 0.13, 0.17, null]}, "highest_power_factor_over_relaxation_time_1e10_W_per_m_K2_s": {"300 K": 1.3, "600 K": 3.6, "900 K": 6.5}, "doping_at_that_power_factor_per_cm3": {"300 K": 3e+18, "600 K": 1e+19, "900 K": 2e+19}, "seebeck_coefficient_at_that_power_factor_microvolt_per_K": {"300 K": -136, "600 K": -135, "900 K": -134}, "gap_of_these_bands_eV": 1.54}, "ground_state": {"method": "r²SCAN+rVV10", "program": "dft", "energy_above_hull_meV_per_atom": 23, "magnetic_order": "none"}, "notes_on_the_results": {"notes": ["The bands are r²SCAN's, corrected by a fit to HSE06's own levels at 37 k-points. Near the edges the fit misses a point that is left out of it by about 1 meV, on average.", "The bands have a gap of 1.54 eV, against a gap of 1.14 eV in r²SCAN with spin–orbit coupling.", "Within 0.3 eV of their bottom, the conduction bands have minima at Γ (one valley).", "The undoped values hang on the gap, and the coefficient above all on the assumption that electrons and holes have the same relaxation time. At 900 K they hold only for a perfect crystal, since a real one's defects can outnumber so few carriers. At 900 K the coefficient can be tens of μV/K off, since the sums count no state over 18 kT from the Fermi level. At 300 and 600 K the gap is too wide for the sums to give them.", "A null Seebeck coefficient at one doping is where the Fermi level would lie over 0.5 eV beyond the gap, which wasn't calculated."], "on_the_method": {"known_error": "In our only tests with gaps over 1 eV in r²SCAN, on three oxides and TiCoSb, whose gaps reach 2.2 eV, it fell short of all 14 measured coefficients, typically by a third."}}, "run_times": {"this_property": ["r²SCAN single point, 2 runs (8 atoms): 9 s (36 k-points) and 18 s (180 k-points) on 4 vCPUs.", "r²SCAN single point with band energies (8 atoms, 36 k-points, bands at 93 k-points): 13 s on 16 vCPUs (AMD EPYC).", "r²SCAN single point with band energies (8 atoms, 36 k-points, bands at 5 k-points): 16 s on 4 vCPUs (Intel Xeon Platinum 8488C).", "r²SCAN+SOC single point with band energies, 5 runs (8 atoms, 36 k-points): from 11 s (bands at 5 k-points) to 38 s (bands at 93 k-points) on 16 vCPUs (AMD EPYC), summing to 2.2 min.", "Gaussian-process model of a hybrid's correction to the bands, 3 runs: 1 s each on 4 vCPUs (AMD EPYC), summing to 3 s.", "HSE06+SOC single point with band energies, 2 runs (8 atoms, 16 k-points, light settings): 4.8 min (bands at 12 k-points) and 5.6 min (bands at 18 k-points) on 16 vCPUs (AMD EPYC).", "BoltzTraP2, band interpolation and Boltzmann transport (8 atoms, 8 bands, 168 irreducible k-points): 20 s on 4 vCPUs (AMD EPYC).", "BoltzTraP2, band interpolation and search for valleys (8 atoms, 8 bands, 168 irreducible k-points): 17 s on 4 vCPUs (AMD EPYC).", "Together these used 3.5 vCPU-hours."]}}